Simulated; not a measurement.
{"formula": "Ca2MnO4", "space_group": "Cmce", "property": "band gap", "method": {"name": "HSE06, without phonons or spin–orbit coupling", "program": "dft", "known_error": "In our tests on 44 magnetic insulators of 3d metals, HSE06 missed the measured gap, mostly an edge of absorption, by 0.7 eV on average, and was usually too wide."}, "notes": ["Excitations within a partly filled d shell can absorb light far below this gap.", "Coordinates of k are in the reciprocal axes of the conventional cell.", "The remaining notes are on the crystal's structure and ground state.", "r²SCAN+U can choose the wrong magnetic order, or give one to a crystal that really has none."], "structure": {"cell": {"a": 12.068, "b": 5.169, "c": 5.169}, "sites": [["Ca", "8d", 0.3514, 0, 0], ["Mn", "4a", 0, 0, 0], ["O", "8d", 0.161, 0, 0], ["O", "8f", 0, 0.2053, 0.2947]], "relaxed_in": "r²SCAN+U (U = 1.7 eV on Mn)", "starting_structure": "a calculated one from the Open Quantum Materials Database"}, "values": {"band_gap_eV": 2.7, "gap_type": "direct", "valence_top_at": "zone-boundary point k = (1, 0, 0)", "conduction_bottom_at": "zone-boundary point k = (1, 0, 0)", "least_direct_gap_eV": 2.7, "sizes_of_the_largest_moments_within_atomic_spheres_μB": {"Mn": 2.53}}, "measured": ["Measured on Ca2MnO4 (I41/acd): ordered moment 2.6 μB (for Mn, 1.5 K, neutron powder diffraction).", "Measured on Ca2MnO4 (K2NiF4 type): ordered moment 2 μB (for Mn, neutron diffraction)."], "ground_state": {"method": "r²SCAN+U", "program": "dft", "energy_above_hull_meV_per_atom": 0, "band_gap_eV": 1.6, "magnetic_order": "antiferromagnetic"}, "run_times": {"this_property": ["HSE06 single point with band energies (14 atoms, 48 k-points, bands at 2 k-points, spin-polarised): 28 s on 16 vCPUs (AMD EPYC)."]}}